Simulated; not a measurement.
{"formula": "Pd9Sn2Te", "space_group": "P4/mmm", "property": "optical response and colour of a metal", "method": {"name": "r²SCAN", "program": "dft", "known_error": "In our tests on 21 metals, its reflectance near 633 nm missed the measured one by 4 percentage points in the median, but by 19 to 28 in copper, TiN and AuAl₂, and in an earlier test by 38 in VN."}, "notes": ["The spectrum is that of independent particles, without local fields or spin–orbit coupling. The free electrons' damping isn't calculated, but taken as 0.1 eV. The transitions between bands are smeared by 0.1 eV, and their lifetimes, which would smooth peaks and dips, are left out.", "A reflectance is a flat surface's at normal incidence, and the colour is that of its mirror reflection in daylight. They and ε are means over polarisations. The film is free-standing and has that mean ε, and the sunlight is AM1.5G. The sphere is far smaller than the wavelength, and a value for a range is a mean over photon energy.", "The lowest plasmon is taken as the first energy at which ε₁ rises through zero with an ε₂ under 2, or under 5 if that zero is sharp. The strongest peak of energy loss can lie far higher. Over 8 eV ε₁ often grazes zero, so the plasmon can be many eV wide, and another zero could have counted. Its energy hasn't been tested against measurement."], "values": {"unscreened_plasma_energy_of_free_electrons_eV": 3.25, "least_unscreened_plasma_energy_over_polarisations_eV": 2.3, "polarisation_of_plasmon_and_onset": "across c", "lowest_plasmon_eV": 20.98, "interband_onset_eV": null, "reflectance_percent": {"450 nm": 62, "550 nm": 63, "633 nm": 64, "650 nm": 63}, "permittivity_at_633_nm": {"ε1": -6.4, "ε2": 31}, "interband_ε2": {"0.5 eV": 47, "0.75 eV": 30, "1 eV": 41, "1.25 eV": 45, "1.5 eV": 44, "2 eV": 30, "3 eV": 11, "5 eV": 6.1}, "plasmonic_quality_−ε1/ε2_at_633_nm": 0.21, "colour_CIELAB": {"L*": 84, "a*": 0, "b*": 1, "C*": 1}, "sunlight_absorbed_by_an_opaque_piece_percent": 37, "daylight_through_a_10_nm_film_percent": 17, "width_of_hyperbolic_range_eV": 0.0, "absorption_of_a_small_sphere_in_water_um2_per_um3": {"400 to 700 nm": 14, "700 to 1350 nm": 3.2}, "mean_interband_ε2_from_800_to_2500_nm": 40}, "structure": {"cell": {"a": 4.025, "c": 12.058}, "sites": [["Pd", "1a", 0, 0, 0], ["Pd", "2e", 0, 0.5, 0.5], ["Pd", "2g", 0, 0, 0.3349], ["Pd", "4i", 0, 0.5, 0.172], ["Sn", "2h", 0.5, 0.5, 0.3355], ["Te", "1c", 0.5, 0.5, 0]], "relaxed_in": "r²SCAN", "starting_structure": "a calculated one from the Alexandria database"}, "ground_state": {"method": "r²SCAN", "program": "dft", "energy_above_hull_meV_per_atom": 41, "magnetic_order": "none"}, "notes_on_the_results": {"notes": ["The free electrons' plasma energy is 3.25 eV (3.6 across c and 2.3 along c). The plasmon is given for light polarised across c, where the crystal conducts best. That polarisation's ε₁ first rises through zero at 0.65 eV, but with an ε₂ of 31 that is too damped to count as a plasmon. The lowest zero that is sharp, or has little loss, is the plasmon at 20.98 eV.", "Up to 8 eV, the mean ε₂ of the transitions between bands has a local peak of 49 at 1.4 eV. For light polarised across c, the ε₂ of the transitions between bands is already over 1 at 0.3 eV, the lowest energy that is looked at, so no onset is given. A clear window, in which it stays under 1 just above the plasmon, is looked for only where the plasmon lies under 5 eV.", "At 633 nm, depending on the polarisation, it reflects 62% across c and 68% along c, a contrast of 6 points.", "The absorption of a small sphere of it in water has no strong, clear peak between 0.5 and 5 eV, but rises to 67 μm² per μm³ by 5 eV. The sphere's plasmon needs ε₁ near −3.5 and a small ε₂.", "From 4.81 eV to 5.28 eV, ε₁ is negative for one polarisation and positive for another, and that is the widest of several such stretches. But to count as hyperbolic it has to be larger in size than ε₂ in both, and no such range is 0.05 eV wide. Within that stretch it comes nearest at 4.97 eV, where ε is −0.52 + 6.1i across c and 0.51 + 6.1i along c."]}, "run_times": {"this_property": ["r²SCAN single point with independent-particle optics (12 atoms, 324 k-points, 162-point k-mesh for the optics, 210 bands, k·p interpolation between the k-points): 2.9 min on 4 vCPUs (Intel Xeon)."]}}